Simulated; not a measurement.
{"formula": "LiPaCl6", "space_group": "C2/m", "property": "relaxed structure and formation energy", "method": {"name": "r²SCAN+rVV10", "program": "dft", "known_error": "On compounds of Pa to Cm in our tests, with or without rVV10, it missed over 50 measured formation enthalpies by 0.07 to 0.08 eV per atom and 147 volumes by 2.2% on average. Its competing phases and elements may have used any of our builds. Put on one zero, their energies agreed within 0.13 meV per atom in nine of ten, but about one magnetic run in fifty ended in another state."}, "notes": ["The values with spin–orbit coupling rest on a further run, with no atom moved. All the others leave it out. With Pa to Cm we haven't tested the coupling's effect on the formation energy against measurement, and it can differ much between functionals and between programs.", "The hull is built from a list of measured and predicted phases of these elements, in the same method. Most of those were relaxed by a learned potential and then loosely by DFT, which in a few left the potential's cell as it was.", "In our tests the cohesive energies of Th to Cm missed by up to 1 eV per atom.", "A label such as Cl1 counts that element's sites, in the structure's order.", "The formation energy is relative to bcc Li, tetragonal Pa and Cl₂ molecules.", "Our list of phases has no other structure of this formula, so none was compared.", "Few compounds of Pa have been made, so a missing competing phase is likelier than usual.", "Protactinium has no stable isotope, so this crystal is radioactive.", "Where empty 5f levels set the gap, that in r²SCAN+rVV10 can be far narrower than a hybrid functional's, and we haven't tested it against measurement.", "With spin–orbit coupling a gap in r²SCAN+rVV10 is usually too narrow, so it needn't be nearer the real one than the gap without."], "structure": {"cell": {"a": 6.364, "b": 10.959, "c": 6.354, "beta": 108.5}, "sites": [["Li", "2a", 0, 0, 0], ["Pa", "2d", 0, 0.5, 0.5], ["Cl", "4i", 0.2523, 0, 0.7445], ["Cl", "8j", 0.25, 0.3405, 0.753]], "relaxed_in": "r²SCAN+rVV10", "before_relaxation": {"source": "a calculated one from the Alexandria database", "space_group": "C2/m", "cell": {"a": 6.528, "b": 12.698, "c": 6.523, "beta": 109.15}, "sites": [["Li", "2a", 0, 0, 0], ["Pa", "2d", 0, 0.5, 0.5], ["Cl", "4i", 0.2605, 0, 0.7389], ["Cl", "8j", 0.2487, 0.3621, 0.7494]]}}, "values": {"formation_energy_eV_per_atom": -2.163, "energy_above_hull_meV_per_atom": 0, "cohesive_energy_eV_per_atom": 4.21, "band_gap_eV": 2.77, "gap_is_direct": true, "least_direct_gap_eV": 2.77, "density_g_per_cm3": 3.56, "volume_Å3_per_atom": 26.27, "magnetic_order": "none", "formation_energy_with_spin_orbit_eV_per_atom": -2.173, "band_gap_with_spin_orbit_eV": 2.63, "least_direct_gap_with_spin_orbit_eV": 2.63, "dimensions_of_bonding": 2, "is_polar": false, "nearest_neighbours_Å": {"Li–Cl": 2.54, "Pa–Cl": 2.54}, "neighbours": {"Li": "6 Cl (4 at 2.54 and 2 at 2.62 Å) [LiCl₆ octahedron, angles 87 to 93°]", "Pa": "6 Cl (2 at 2.54 and 4 at 2.56 Å) [PaCl₆ octahedron, angles 86 to 94°]", "Cl1": "1 Pa at 2.54 Å and 1 Li at 2.62 Å", "Cl2": "1 Li at 2.54 Å and 1 Pa at 2.56 Å"}, "shortest_distances_of_other_pairs_Å": {"Li–Pa": 3.72}, "lowest_mixture_of_other_formulas": [{"formula": "PaCl5", "space_group": "C2/c", "share_of_atoms": 0.75, "formation_energy_eV_per_atom": -2.158, "structure_is_from": "the Materials Project"}, {"formula": "LiCl", "space_group": "Fm-3m", "share_of_atoms": 0.25, "formation_energy_eV_per_atom": -2.126, "structure_is_from": "the Materials Project"}], "energy_above_that_mixture_meV_per_atom": -12}, "notes_on_the_results": {"notes": ["DFT reaches this structure both by itself and after a learned potential has taken the relaxation's first steps. No distortion of lower symmetry was looked for, except any that an order of spins or orbitals brings, so the crystal may be unstable against one.", "Through its 6 Cl, Li shares edges with 2 Pa, and corners with 2 Pa. Through its 6 Cl, Pa shares edges with 2 Li, and corners with 2 Li.", "The strongest bonds, judged by their lengths, form layers, and the shortest contact between those is Cl–Cl at 3.71 Å.", "No moments survive from a start with parallel spins.", "The band gap is direct, at a point near k = (0.6, 0, −0.58). The conduction bands are as low at the zone-boundary point k = (0, 1, 0.5), to within 0.01 eV. Here k is in the reciprocal axes of the conventional cell."]}, "run_times": {"relaxation_and_ground_state": ["The learned potential PET-MAD, first guess at the structure, which DFT may not use (8 atoms): 11 s on 4 vCPUs (Intel Xeon).", "r²SCAN+rVV10 single point, 3 runs (8 atoms): from 4 s (3×3×3 k-mesh) to 19 s (36 k-points, spin-polarised) on 4 vCPUs, summing to 40 s.", "r²SCAN+rVV10 relaxation, 3 runs (8 atoms): from 6 s (3×3×3 k-mesh, 2 steps) to 21 s (36 k-points, 8 steps) on 4 vCPUs, summing to 44 s.", "r²SCAN+rVV10 relaxation (8 atoms, 192 k-points, 2 steps): 9 s on 16 vCPUs (AMD EPYC).", "r²SCAN+rVV10 single point with band energies (8 atoms, 45 k-points, bands at 85 k-points): 4 s on 16 vCPUs (AMD EPYC).", "r²SCAN+rVV10 single point with band energies, 2 runs (8 atoms, 45 k-points): 6 s (bands at 34 k-points) and 7 s (bands at 30 k-points) on 4 vCPUs (AMD EPYC).", "r²SCAN+rVV10+SOC single point with band energies, 2 runs (8 atoms, 3×3×3 k-mesh): 5 s (bands at 12 k-points) and 7 s (with a search for the band edges over many further k-points) on 16 vCPUs.", "Together these used 14 vCPU-minutes."]}}